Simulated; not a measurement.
{"material": "amorphous SiO₂/largely crystalline HfO₂ with an oxide layer of Mo, at 10.9×10¹⁴ cations/cm²", "family": "thinner and thicker dipole layers between amorphous silica and largely crystalline hafnia", "design": {"dopant": "Mo", "codopant": null, "share": 50, "cations": 12}, "added_cations_1e14_per_cm2": {"Mo": 10.88}, "method": "Learned potentials made this structure. NEP89 quenched the two films, and PET-MAD relaxed them, and then, with every mass set to 25 u, melted the middle of the stack at 5000 K, held it at 3200 K for 4.5 ps, cooled it to 1400 K in 9 ps and then to 100 K, and relaxed it. r²SCAN at 500 eV (PAW, Γ point, dipole correction) then relaxed it for up to 12 steps, towards 0.12 eV/Å. Atoms tagged 0 stayed where the potentials put them, and those tagged 2 moved as one body. The undoped stacks' and crystalline oxides' values were calculated beforehand in the DFT code, with the same PAW files. A threshold shift is the vacuum step of a blank, which is the same stack with a layer of HfO₂, less this stack's. The blank's layer has as many cations as this one. What HSE06 adds to the blank is taken from a blank with eight. No cell was tested for whether bonds still join the silica to the hafnia.", "check_against_measurements": "At this dose the method failed its check. With La, Al and Y, mean shifts from the blank were 0.37 V off, where predicting no shift gives 0.29, though the three came out in the measured order. From the stack with no layer, which wasn't the check's zero, they were 0.20 V off. The measured values were interpolated or scaled from other doses, and the other elements and quantities are unchecked at this one. No measured shift was compared for Mo.", "limits": "There is no silicon channel, gate metal or fixed charge, and the layer was put at the interface by hand. The potentials have no explicit long-range electrostatics. PET-MAD's energies favour large dipoles more than r²SCAN's do, so it probably exaggerates differences between layers. The slab's free faces can set its gap. The melt's height is fixed by an assumed volume for each oxide, which the added thickness mostly repeats.", "note": "This is one small glass. Its step scatters from glass to glass by 0.6 to 1.2 V, depending on the layer, so only the mean of many is a prediction. A state's shares are as the DFT code divides it among the atoms, and another division would give other shares.", "zero_of_the_shifts": "The blank only adds HfO₂ to HfO₂, which should shift nothing, yet its vacuum step lies 0.41 ± 0.05 V from that of the stack with no layer, for an unknown cause. So the zero of these shifts is unsure by about that much, and those from the blank were mostly more negative than the measured ones.", "threshold_shift_of_all_cells_V": {"mean": -0.455, "standard_error": 0.092, "cells": 126, "mean_from_the_stack_with_no_layer": -0.041}, "r2SCAN": {"vacuum_step_hafnia_less_silica_eV": -1.903, "slab_gap_eV": 2.189, "highest_filled_state_shares": {"O": 0.97, "Si": 0.0, "Hf": 0.0, "Mo": 0.03}, "lowest_empty_state_shares": {"O": 0.35, "Si": 0.0, "Hf": 0.04, "Mo": 0.61}, "threshold_shift_V": 0.834, "largest_force_left_eV_per_angstrom": 0.093, "dopants": {"Mo": {"effective_coordination_number": 3.94, "oxygen_bond_angstrom": 1.784, "share_of_its_oxygens_on_Si": 0.09, "share_of_its_oxygens_on_Hf": 0.41}}, "Si_O_Si_bridges": 46, "oxygens_on_one_Si": 4, "O_O_bonds": 0}, "HSE06_on_that_structure": {"vacuum_step_hafnia_less_silica_eV": -2.006, "slab_gap_eV": 3.197}, "structure_from_the_learned_potentials": {"cell_angstrom": [10.5, 10.5, 33.0], "elements": "O O Si O Si O Si O O O O Si O Si O O Si O O O O O O Si O O O O Si O O O Si Si Si O O Si O O Si O Si O O Si Si O O Si O Si Si O Si Si O O O O O O O O O O O Si O O Si Si O O Hf Hf O O O Hf Hf O O O O Hf Hf O Hf O Hf Hf O O O O O O O Hf Hf O O O O O O O O O Hf Hf O O O Hf Hf O O Hf O Hf O O O O Hf O Hf Hf O Hf Hf O O O O O Hf O Hf O O O O Mo O O O O O O O O O O Mo O Mo Mo O O O O O O O Mo O O O O Mo Mo O Mo O Mo O O O O Mo Mo O O Mo O O O O O", "tags": "000011001110110101010000001100001000010110110011101011110100011001001010111221221112122122212111212211112111122112121222212221112221122212121221111111111111111111111111111111111111111111111111", "positions_angstrom": [[2.664, 7.051, 7.48], [5.564, 3.476, 7.951], [6.219, 0.589, 6.981], [2.446, 10.055, 8.891], [5.203, 4.156, 11.738], [8.312, 9.97, 10.132], [6.163, 3.412, 6.451], [1.375, 8.033, 5.447], [7.017, 10.064, 12.663], [6.717, 6.735, 10.081], [4.317, 2.875, 21.891], [8.824, 4.387, 7.269], [6.8, 3.977, 11.875], [8.19, 0.442, 13.342], [7.292, 1.156, 8.093], [0.616, 5.678, 11.133], [5.41, 6.345, 5.957], [4.087, 7.149, 9.787], [6.736, 7.254, 5.648], [9.891, 8.22, 11.615], [0.376, 8.959, 7.699], [8.032, 5.595, 7.949], [9.531, 3.603, 8.509], [0.558, 3.048, 8.531], [3.46, 4.846, 8.53], [6.916, 9.828, 6.247], [2.492, 6.421, 13.44], [7.872, 2.027, 10.482], [0.179, 8.973, 6.1], [4.008, 6.889, 5.263], [3.392, 2.081, 8.552], [5.607, 4.732, 5.634], [0.453, 4.073, 11.369], [7.649, 8.38, 6.439], [3.836, 6.4, 8.407], [9.908, 4.815, 6.128], [5.872, 1.86, 5.984], [9.608, 9.755, 11.122], [5.21, 6.528, 7.556], [1.266, 7.819, 9.849], [8.02, 2.934, 11.815], [7.77, 8.082, 8.049], [5.308, 7.024, 10.847], [9.341, 6.744, 9.658], [9.162, 8.438, 5.801], [3.307, 0.58, 7.929], [7.903, 6.797, 8.991], [9.673, 2.844, 15.899], [9.422, 3.71, 11.698], [0.934, 4.253, 6.023], [1.363, 3.88, 12.715], [4.21, 3.451, 8.815], [7.352, 0.721, 9.704], [5.903, 0.252, 10.336], [1.098, 9.252, 9.112], [5.686, 9.988, 11.773], [0.987, 2.714, 5.401], [4.395, 3.334, 12.89], [1.383, 4.032, 7.552], [1.86, 5.415, 5.39], [4.829, 0.07, 7.677], [1.004, 3.234, 10.076], [0.301, 10.206, 10.141], [2.594, 0.757, 6.474], [7.766, 3.491, 6.469], [5.275, 6.06, 17.919], [0.278, 0.039, 5.594], [2.464, 6.873, 5.86], [5.332, 8.422, 11.633], [0.528, 1.597, 7.783], [0.05, 7.09, 10.635], [1.073, 1.298, 6.253], [1.901, 9.225, 22.574], [1.979, 0.395, 20.104], [8.665, 5.223, 23.659], [2.468, 8.783, 27.316], [0.997, 8.786, 25.922], [6.646, 10.256, 16.852], [8.968, 8.794, 25.715], [2.47, 1.782, 27.315], [8.692, 8.79, 23.649], [10.078, 0.027, 23.909], [7.58, 7.0, 23.806], [1.322, 0.035, 27.737], [9.452, 8.129, 15.681], [2.469, 5.28, 27.313], [10.385, 3.533, 26.2], [6.672, 1.949, 22.141], [7.722, 5.285, 27.3], [3.767, 7.032, 27.686], [5.132, 7.034, 26.21], [0.589, 10.492, 21.718], [3.766, 0.033, 27.691], [1.347, 6.71, 15.772], [8.329, 8.694, 18.119], [4.825, 8.567, 21.977], [8.968, 1.784, 25.718], [4.665, 3.482, 10.365], [1.0, 5.282, 25.917], [5.13, 0.034, 26.213], [3.532, 5.339, 23.642], [2.393, 7.014, 23.742], [9.744, 1.692, 21.873], [2.013, 4.358, 23.035], [3.714, 8.788, 25.73], [1.807, 1.816, 22.04], [10.073, 7.122, 24.152], [4.862, 10.357, 23.84], [7.517, 3.453, 23.836], [6.244, 8.785, 25.917], [5.133, 3.533, 26.21], [0.524, 3.532, 22.118], [10.013, 3.433, 23.978], [6.246, 1.782, 25.923], [7.774, 4.846, 18.241], [10.387, 7.034, 26.199], [3.623, 8.77, 23.586], [9.019, 7.037, 27.668], [6.576, 0.032, 27.735], [7.721, 8.785, 27.302], [8.972, 5.286, 25.715], [6.124, 6.978, 22.354], [1.322, 3.534, 27.737], [9.017, 0.037, 27.678], [3.718, 1.781, 25.729], [1.705, 6.624, 20.852], [0.817, 0.229, 18.378], [9.762, 1.716, 19.022], [7.724, 1.783, 27.306], [10.384, 0.037, 26.203], [3.766, 3.529, 27.686], [6.079, 10.286, 22.123], [8.608, 1.704, 23.638], [6.246, 5.285, 25.916], [6.577, 3.537, 27.731], [1.324, 7.031, 27.731], [4.908, 7.086, 24.082], [9.017, 3.535, 27.671], [0.817, 7.174, 22.528], [3.718, 5.28, 25.73], [8.559, 8.591, 20.074], [1.0, 1.785, 25.921], [6.578, 7.036, 27.73], [7.005, 6.809, 20.218], [3.3, 2.741, 19.438], [0.544, 3.366, 16.722], [4.221, 0.37, 18.02], [5.056, 3.836, 24.053], [4.969, 5.76, 11.795], [4.549, 0.258, 12.632], [7.936, 0.172, 20.786], [10.068, 5.448, 22.238], [8.269, 10.463, 14.86], [7.501, 10.491, 23.678], [9.901, 8.618, 21.986], [7.119, 5.115, 22.224], [1.325, 5.318, 13.992], [5.275, 5.605, 15.053], [5.36, 6.83, 16.195], [6.498, 5.398, 19.177], [1.643, 9.147, 17.47], [10.27, 9.798, 19.894], [4.714, 0.627, 20.762], [8.437, 3.463, 20.653], [7.363, 8.622, 21.932], [10.267, 5.928, 13.791], [4.727, 5.456, 22.045], [5.873, 0.177, 18.37], [5.906, 4.087, 20.173], [6.808, 7.704, 15.945], [9.844, 10.494, 16.981], [6.181, 9.339, 19.475], [8.592, 9.38, 16.394], [0.801, 5.841, 19.441], [1.401, 1.95, 17.476], [5.933, 3.646, 22.453], [3.959, 8.017, 15.983], [3.401, 1.708, 12.914], [2.232, 1.493, 11.727], [1.674, 4.17, 15.518], [9.525, 0.147, 12.459], [0.901, 4.164, 20.246], [2.086, 8.261, 15.942], [8.369, 1.857, 20.047], [1.686, 9.204, 14.618], [2.664, 1.547, 14.425], [3.28, 1.728, 20.764], [0.015, 4.597, 17.869], [9.841, 6.932, 19.597], [6.868, 1.734, 18.935], [7.911, 2.028, 13.159], [1.982, 6.259, 18.304]]}, "structure_after_r2SCAN": {"cell_angstrom": [10.5, 10.5, 33.0], "elements": "O O Si O Si O Si O O O O Si O Si O O Si O O O O O O Si O O O O Si O O O Si Si Si O O Si O O Si O Si O O Si Si O O Si O Si Si O Si Si O O O O O O O O O O O Si O O Si Si O O Hf Hf O O O Hf Hf O O O O Hf Hf O Hf O Hf Hf O O O O O O O Hf Hf O O O O O O O O O Hf Hf O O O Hf Hf O O Hf O Hf O O O O Hf O Hf Hf O Hf Hf O O O O O Hf O Hf O O O O Mo O O O O O O O O O O Mo O Mo Mo O O O O O O O Mo O O O O Mo Mo O Mo O Mo O O O O Mo Mo O O Mo O O O O O", "tags": "000011001110110101010000001100001000010110110011101011110100011001001010111221221112122122212111212211112111122112121222212221112221122212121221111111111111111111111111111111111111111111111111", "positions_angstrom": [[2.664, 7.051, 7.48], [5.564, 3.476, 7.951], [6.219, 0.589, 6.981], [2.446, 10.055, 8.891], [5.264, 4.159, 11.714], [8.318, 9.951, 10.129], [6.163, 3.412, 6.451], [1.375, 8.033, 5.447], [7.091, 10.02, 12.792], [6.739, 6.741, 10.079], [4.878, 3.352, 21.935], [8.824, 4.387, 7.269], [6.858, 3.957, 11.832], [8.296, 0.443, 13.363], [7.292, 1.156, 8.093], [0.583, 5.696, 11.175], [5.41, 6.345, 5.957], [4.106, 7.146, 9.793], [6.736, 7.254, 5.648], [9.895, 8.228, 11.61], [0.376, 8.959, 7.699], [8.032, 5.595, 7.949], [9.531, 3.603, 8.509], [0.558, 3.048, 8.531], [3.46, 4.846, 8.53], [6.916, 9.828, 6.247], [2.66, 6.554, 13.168], [7.976, 2.018, 10.472], [0.179, 8.973, 6.1], [4.008, 6.889, 5.263], [3.392, 2.081, 8.552], [5.607, 4.732, 5.634], [0.495, 4.085, 11.387], [7.649, 8.38, 6.439], [3.836, 6.4, 8.407], [9.908, 4.815, 6.128], [5.872, 1.86, 5.984], [9.626, 9.755, 11.097], [5.21, 6.528, 7.556], [1.277, 7.814, 9.849], [8.079, 2.914, 11.815], [7.77, 8.082, 8.049], [5.337, 7.038, 10.845], [9.358, 6.751, 9.641], [9.162, 8.438, 5.801], [3.307, 0.58, 7.929], [7.916, 6.799, 8.984], [10.106, 3.302, 16.191], [9.491, 3.677, 11.782], [0.934, 4.253, 6.023], [1.464, 3.955, 12.704], [4.21, 3.451, 8.815], [7.388, 0.729, 9.707], [5.97, 0.299, 10.432], [1.106, 9.243, 9.103], [5.774, 9.991, 11.85], [0.987, 2.714, 5.401], [4.476, 3.353, 12.898], [1.383, 4.032, 7.552], [1.86, 5.415, 5.39], [4.829, 0.07, 7.677], [1.012, 3.251, 10.079], [0.311, 10.208, 10.119], [2.594, 0.757, 6.474], [7.766, 3.491, 6.469], [6.051, 6.354, 17.924], [0.278, 0.039, 5.594], [2.464, 6.873, 5.86], [5.397, 8.437, 11.642], [0.528, 1.597, 7.783], [0.051, 7.101, 10.629], [1.073, 1.298, 6.253], [2.517, 9.712, 22.666], [2.6, 0.811, 20.084], [9.297, 5.682, 23.773], [3.052, 9.236, 27.438], [1.581, 9.239, 26.045], [7.322, 10.757, 17.113], [9.552, 9.247, 25.838], [3.054, 2.234, 27.438], [9.306, 9.274, 23.759], [10.637, 0.471, 24.16], [8.192, 7.462, 23.94], [1.906, 0.488, 27.859], [10.306, 8.58, 15.838], [3.053, 5.732, 27.436], [10.969, 3.986, 26.323], [7.219, 2.449, 22.116], [8.306, 5.738, 27.422], [4.351, 7.485, 27.808], [5.716, 7.487, 26.332], [1.283, 10.938, 21.64], [4.349, 0.485, 27.813], [1.973, 6.899, 15.708], [8.935, 8.981, 18.18], [5.424, 9.006, 22.088], [9.552, 2.237, 25.84], [4.683, 3.483, 10.364], [1.584, 5.735, 26.04], [5.713, 0.486, 26.335], [4.106, 5.76, 23.754], [3.001, 7.46, 23.798], [10.431, 2.05, 22.033], [2.61, 4.756, 23.142], [4.298, 9.24, 25.852], [2.417, 2.278, 22.007], [10.683, 7.598, 24.258], [5.465, 10.807, 23.922], [8.1, 3.866, 23.91], [6.828, 9.238, 26.039], [5.717, 3.986, 26.332], [1.112, 3.982, 22.161], [10.607, 3.896, 24.081], [6.83, 2.235, 26.046], [8.568, 5.231, 18.521], [10.971, 7.487, 26.321], [4.222, 9.222, 23.689], [9.603, 7.49, 27.79], [7.16, 0.484, 27.857], [8.305, 9.238, 27.424], [9.556, 5.739, 25.837], [6.729, 7.431, 22.506], [1.906, 3.987, 27.859], [9.601, 0.489, 27.801], [4.302, 2.233, 25.852], [2.337, 7.102, 20.959], [1.438, 0.581, 18.374], [10.394, 2.133, 19.21], [8.307, 2.236, 27.428], [10.968, 0.489, 26.325], [4.35, 3.982, 27.808], [6.67, 10.728, 22.202], [9.302, 2.121, 23.786], [6.83, 5.738, 26.038], [7.161, 3.99, 27.853], [1.908, 7.484, 27.854], [5.503, 7.534, 24.202], [9.6, 3.988, 27.794], [1.412, 7.666, 22.612], [4.302, 5.733, 25.852], [9.122, 9.059, 20.15], [1.584, 2.238, 26.043], [7.162, 7.488, 27.852], [7.611, 7.234, 20.329], [3.941, 3.165, 19.422], [1.095, 3.766, 16.81], [4.875, 0.704, 18.16], [5.63, 4.234, 24.136], [5.034, 5.758, 11.789], [4.643, 0.272, 12.717], [8.635, 0.64, 20.93], [10.7, 5.924, 22.371], [8.613, 10.54, 14.885], [8.102, 10.99, 23.732], [10.52, 9.13, 22.083], [7.76, 5.583, 22.358], [1.604, 5.454, 13.894], [6.044, 6.045, 15.042], [6.057, 7.208, 16.245], [7.202, 5.799, 19.306], [2.155, 9.564, 17.334], [10.875, 10.169, 19.88], [5.334, 1.064, 20.813], [9.261, 3.9, 20.964], [7.969, 9.068, 22.066], [10.556, 6.106, 13.959], [5.356, 5.874, 22.193], [6.517, 0.654, 18.588], [6.59, 4.534, 20.353], [7.472, 8.171, 16.048], [10.302, 10.954, 17.076], [6.954, 9.807, 19.692], [9.214, 9.696, 16.474], [1.419, 6.356, 19.532], [1.949, 2.341, 17.525], [6.585, 4.104, 22.571], [4.543, 8.243, 16.133], [3.486, 1.725, 12.955], [2.322, 1.523, 11.763], [2.129, 4.383, 15.43], [9.58, 0.176, 12.412], [1.587, 4.675, 20.352], [2.651, 8.465, 15.939], [9.022, 2.332, 20.238], [2.462, 9.29, 14.501], [2.725, 1.627, 14.459], [3.942, 2.247, 20.818], [0.786, 5.059, 17.976], [10.422, 7.352, 19.764], [7.512, 2.24, 19.137], [7.934, 2.01, 13.165], [2.502, 6.949, 18.363]]}, "run_times": ["melt and quench of 2 cells with the learned potential PET-MAD, 64 runs (192 atoms): 2,609 to 7,186 s each on 4 vCPUs (AMD EPYC, Intel Xeon).", "r²SCAN relaxation, 127 runs (192 atoms): 134 to 1,825 s each on 16 vCPUs (AMD EPYC, Intel Xeon).", "HSE06 single point, 4 runs (192 atoms): 673 to 874 s each on 16 vCPUs (AMD EPYC)."]}